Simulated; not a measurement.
{"property": "migration barrier of a dopant or an impurity", "host": "ZnSe", "host_structure": "zinc-blende", "guest": "H", "defect": "interstitial H", "charge": 1, "unpaired_electrons": 0, "choice_of_charge": "A rough first look in r²SCAN tried the charges +1 and −1. This one was taken as the lowest of those over part of the gap. It needn't be the stable one at a given Fermi level.", "definition": "The highest point of the lowest path that was found on which the guest can travel without end in at least one direction, counted from the defect's lowest form (a form is a relaxed local minimum), at a fixed charge and spin. As for diffusion in equilibrium, the path needn't pass through that form, though a guest that starts there has to get out of it first. The guest may take a host atom's site while that atom stays beside it (within 3.3 Å for the lowest form, unless the path has a lower one, and about 4.7 Å on the way, or 0.3 Å more in the larger cell). It leaves out the energy to form the defect, and any trapping at others.", "method": "Plane-wave PAW DFT in our DFT code, on the host's r²SCAN lattice, with the supercell fixed and all atoms free. Forms were relaxed from many starts and joined by climbing-image elastic bands, in r²SCAN at 420 eV, in 64 sites with 2×2×2 k-points. The search then went on from its low forms and hops in 128 sites with one mean-value k-point. In all it took 76 relaxations and 32 bands in r²SCAN. r²SCAN's barrier is from single points on the deciding structures, at 520 eV with 2×2×2 k-points. HSE06's adds to each of those the change from r²SCAN to HSE06 in the 64-site cell, where both relaxed the forms and the bands. HSE06 had no search of its own. The barrier has no spin polarisation. Single points at 420 eV, with the searches' k-points, then tested the lowest form and the highest saddle against r²SCAN's triplet and, if that lay under 2.5 eV above, against a start with opposite spins. Warnings about magnetism can come from those. A charged cell has a uniform background, and no correction, which would nearly cancel in a barrier. There is no zero-point, thermal, spin–orbit or added dispersion term.", "known_errors": "Against measured barriers of interstitials, r²SCAN missed 13 in covalent semiconductors, mostly silicon, by 0.11 eV on average (at worst 0.75 too low); 5 of H, Li and He in TiO₂, SnO₂ and In₂O₃ by 0.42 eV on average (at worst 1.15 too low); and 10 loosely measured ones, most in nitrides, by 0.43 eV on average (at worst 1.15 too low). HSE06 did about as well. None was of a halogen or in HfO₂, ZrO₂ or Al₂O₃, and a measured barrier can include trapping or be along a harder direction. The search can miss a lower form or path. A second one, with other random starts and twice the effort, moved 3 of 97 barriers by over 0.1 eV. VASP, on the same structures, came within 0.02 eV of 18 r²SCAN barriers of closed-shell defects in hosts with a gap, on average, and 0.11 at worst.", "migration_barrier_eV": {"r2SCAN": 0.54, "HSE06": 0.55}, "r2SCAN_barrier_is_for_travel": "in all three dimensions", "directions": {"about": "These are r²SCAN's as relaxed, and those by extent count from form A. Directions and planes are in the conventional cell, and stand for their equivalents, which together may span more dimensions than one path does. All but the lowest had a lighter search, and so are upper bounds.", "r2SCAN_barriers_by_extent_of_travel_eV": {"in all three dimensions": 0.55}}, "path": {"about": "Structures and energies here are r²SCAN's as relaxed, before the final single points, and energies count from form A. A letter stands for all of a form's copies by symmetry, and a hop may be taken either way. Up to five of the lowest forms are listed, with those on the path. Other atoms than those named may lie well off their sites.", "forms": {"A": {"r2SCAN_energy_eV": 0.0, "is": "H between the sites. Nearest to the guest are 1 Se at 1.47 Å and 1 Zn at 2.07 Å."}, "B": {"r2SCAN_energy_eV": 0.2, "is": "H between the sites. Nearest to the guest are 1 Se at 1.47 Å."}}, "hops": [{"hop": 1, "between": ["A", "B"], "largest_moves": "H by 1.7 Å", "r2SCAN_energies_along_it_eV": [-0.02, 0.01, 0.14, 0.21, 0.21]}, {"hop": 2, "between": ["A", "A"], "largest_moves": "H by 2.2 Å and Zn by 1.2 Å", "r2SCAN_energies_along_it_eV": [-0.02, 0.02, 0.2, 0.55, 0.25, 0.1, 0.0, -0.02], "is_the_highest": true}], "a_sequence_of_hops_that_repeats": [1, 1, 2], "at_the_highest_saddle": "Nearest to the guest are 2 Se at 1.83 Å and 1 Zn at 1.96 Å."}, "r2SCAN_as_relaxed_by_sites_in_the_supercell_eV": {"64": 0.54, "128": 0.55, "64, for the larger cell's form and saddle": 0.54}, "structures": {"about": "The cells are the host's r²SCAN ones. The atoms are those within 4.5 Å of the guest, in Å from it, as r²SCAN relaxed them. The saddle needn't lie beside the lowest form.", "space_group": "F-43m (216)", "conventional_cell_ang": [[5.666, 0.0, 0.0], [0.0, 5.666, 0.0], [0.0, 0.0, 5.666]], "supercell_ang": [[0.0, 11.332, 11.332], [11.332, 0.0, 11.332], [11.332, 11.332, 0.0]], "lowest_form": ["H 0.00 0.00 0.00", "Se -0.81 0.88 -0.86", "Zn 1.24 -1.17 1.18", "Zn -2.13 -0.84 -2.17", "Zn -2.13 2.19 0.85", "Se -0.62 -2.21 2.23", "Zn 0.91 2.18 -2.17", "Se 2.28 -2.21 -0.67", "Se 2.28 0.69 2.23", "Se -3.43 -2.18 -0.64", "Se -3.43 0.65 2.19", "Se -0.59 -2.18 -3.48", "Se -0.59 3.50 2.19", "Se 2.25 0.65 -3.49", "Se 2.25 3.50 -0.64", "Zn -2.02 -3.63 0.74", "Zn -2.02 -0.73 3.64", "Zn 0.79 -3.62 -2.07", "Zn 0.79 2.08 3.64", "Zn 3.69 -0.73 -2.07", "Zn 3.69 2.08 0.74"], "highest_saddle": ["H 0.00 0.00 0.00", "Se -0.07 -1.30 -1.30", "Se -0.07 1.30 1.30", "Zn -1.96 0.00 0.00", "Zn 1.35 -2.85 0.06", "Zn 1.35 0.06 -2.85", "Zn 1.35 -0.06 2.85", "Zn 1.35 2.85 -0.06", "Se 2.78 -1.43 1.43", "Se 2.78 1.43 -1.43", "Se -3.03 -1.49 1.49", "Se -3.03 1.49 -1.49", "Zn 4.17 0.00 0.00", "Zn -1.50 -2.87 2.87", "Zn -1.50 2.87 -2.87", "Zn -1.61 -2.86 -2.86", "Zn -1.61 2.86 2.86", "Se -0.10 -4.25 1.43", "Se -0.10 1.43 -4.25", "Se -0.10 -1.43 4.25", "Se -0.10 4.25 -1.43"]}, "warnings_in_any_run_including_those_set_aside": {"cutoff_below_recommended": "The cutoff of 420 eV is below the recommended 500 eV.", "neb_end_point": "The last end point is roughly 0.002 eV above its minimum, with a residual force of 0.0321 eV/Å, so the barrier from this end point is underestimated.", "lost_moment": "An atom or the cell lost its initial magnetic moment."}, "run_times": ["a first look at one charge, with several r²SCAN relaxations side by side, in our DFT code (65 atoms): 727 s on 16 vCPUs (AMD EPYC).", "a stretch of the search, which is many r²SCAN relaxations and elastic bands, in our DFT code, 4 runs (65 to 129 atoms): 583 to 6,260 s each on 16 vCPUs (AMD EPYC).", "r²SCAN single point, in our DFT code, 2 runs (65 atoms): 78 s each on 16 vCPUs (AMD EPYC).", "r²SCAN single point, at the higher cutoff and on the finer mesh, in our DFT code, 2 runs (129 atoms): 188 to 271 s each on 16 vCPUs (AMD EPYC).", "relaxations in r²SCAN and then in HSE06, in our DFT code (65 atoms): 297 s on 16 vCPUs (AMD EPYC).", "elastic bands in r²SCAN and then in HSE06, with their ends' relaxations, in our DFT code (65 atoms): 1,482 s on 16 vCPUs (AMD EPYC).", "HSE06 single point, in our DFT code (65 atoms): 259 s on 16 vCPUs (AMD EPYC).", "r²SCAN single points that test a closed shell against spin-polarised states, in our DFT code, 3 runs (65 to 129 atoms): 179 to 297 s each on 16 vCPUs (AMD EPYC)."]}